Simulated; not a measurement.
{"formula": "Na3AsBr6", "space_group": "P2_1/c", "property": "band gap", "method": {"name": "HSE06, without phonons or spin–orbit coupling, but for the values that name the coupling", "program": "dft", "known_error": "In our tests on 150 semiconductors to which it gave 1 to 4 eV, HSE06 missed the measured gap by 0.3 eV on average, and was up to about 1 eV too narrow in ionic ones."}, "notes": ["HSE06's band edges were sought on its k-mesh, at points where the ground state's bands lie at or near their edges, and where its own levels pointed to a narrower gap. So a place that symmetry doesn't fix is usually taken from those bands, and is only rough.", "In our tests on 16 gaps under 4 eV, HSE06 with the coupling was 0.2 eV narrower than measured on average, and it can be 1 eV narrower in an ionic crystal.", "Coordinates of k are in the reciprocal axes of the conventional cell."], "structure": {"cell": {"a": 6.944, "b": 7.539, "c": 12.434, "beta": 123.35}, "sites": [["Na", "2a", 0, 0, 0], ["Na", "4e", 0.2045, 0.0996, 0.7453], ["As", "2d", 0.5, 0, 0.5], ["Br", "4e", 0.1193, 0.1749, 0.4317], ["Br", "4e", 0.2661, 0.6975, 0.4272], ["Br", "4e", 0.4096, 0.0501, 0.2639]], "relaxed_in": "r²SCAN+rVV10", "starting_structure": "a calculated one from the Alexandria database"}, "values": {"band_gap_eV": 3.73, "gap_type": "indirect", "valence_top_at": "near k = (0.04, 0.19, 0.36)", "conduction_bottom_at": "zone-boundary point k = (0.5, 0, 0)", "least_direct_gap_eV": 3.85, "least_direct_gap_at": "zone-boundary point k = (0.5, 0, 0)", "band_gap_with_spin_orbit_eV": 3.66}, "ground_state": {"method": "r²SCAN+rVV10", "program": "dft", "energy_above_hull_meV_per_atom": 43, "band_gap_eV": 3.18, "magnetic_order": "none"}, "notes_on_the_results": {"notes": ["The gap with spin–orbit coupling is HSE06's, less the 0.07 eV that the coupling takes from the gap in r²SCAN on this structure."]}, "run_times": {"this_property": ["HSE06 single point with band energies (20 atoms, 12 k-points, bands at 8 k-points): 30 s on 16 vCPUs (Intel Xeon).", "r²SCAN single point (20 atoms, 24 k-points): 13 s on 4 vCPUs (Intel Xeon).", "r²SCAN single point (20 atoms, 72 k-points): 10 s on 16 vCPUs (Intel Xeon).", "r²SCAN single point with band energies, 3 runs (20 atoms, 24 k-points): from 11 s (bands at 25 k-points) to 15 s (bands at 55 k-points) on 16 vCPUs (Intel Xeon), summing to 38 s.", "r²SCAN+SOC single point with band energies (20 atoms, 24 k-points, with a search for the band edges over many further k-points): 33 s on 16 vCPUs (Intel Xeon).", "Together these used 30 vCPU-minutes.", "Of these, the runs added for a study of the band edges with spin–orbit coupling (methods run: r²SCAN, r²SCAN+SOC) used 22 vCPU-minutes.", "A calculation may also rest on runs that weren't added for it."]}}